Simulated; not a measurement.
{"formula": "In3SbTe6", "space_group": "P2_1/m", "property": "refractive index and optical absorption", "method": {"name": "r²SCAN+rVV10 by independent particles, moved to HSE06's gap, without excitons, local fields, phonons or spin–orbit coupling", "program": "dft", "known_error": "In our tests on 54 crystals with direct gaps over 1.2 eV, it missed the refractive index measured below the gap by 3% on average, while Abbe numbers were about a quarter too high, and absorption near the edge was often only half the measured."}, "notes": ["Local fields would lower the index and the absorption most for light polarised perpendicular to its chains. If p, d or f levels of Sb and Te form a band edge, spin–orbit coupling mixes them, which can brighten a weak or forbidden transition, though not one that parity forbids, and can shrink the spread between polarisations.", "Coordinates of k are in the reciprocal axes of the conventional cell.", "The remaining notes are on the crystal's structure and ground state.", "Without spin–orbit coupling, a narrow gap in r²SCAN+rVV10 of a compound of Sb, Te, Hg or Tl can be too wide as well as too narrow."], "caution": "Some of these results are doubtful; see the notes after them.", "values": {"refractive_index_at_long_wavelengths": 4.36, "electronic_permittivity": 19.0, "refractive_index_at_589_nm": 4.17, "refractive_index_at_589_nm_by_polarisation": {"along b": 3.76, "at 24° from a": 4.39, "at 50° from c": 4.38}, "birefringence_at_long_wavelengths": 0.446, "birefringence_at_589_nm": 0.629, "abbe_number": null, "onset_of_direct_absorption_at_1_per_μm_eV": 0.72, "onset_above_band_gap_eV": 0.35, "onset_of_direct_absorption_at_10_per_μm_eV": 1.19, "direct_absorption_at_589_nm_per_μm": 50, "efficiency_of_an_ideal_solar_cell_0.5_μm_thick_by_direct_absorption_percent": 7.2}, "structure": {"cell": {"a": 12.422, "b": 4.244, "c": 13.795, "beta": 116.33}, "sites": [["In", "2e", 0.0481, 0.25, 0.3363], ["In", "2e", 0.2968, 0.25, 0.0621], ["In", "2e", 0.649, 0.25, 0.6885], ["Sb", "2e", 0.2598, 0.25, 0.7575], ["Te", "2e", 0.0604, 0.25, 0.8132], ["Te", "2e", 0.2974, 0.25, 0.4362], ["Te", "2e", 0.4969, 0.25, 0.2756], ["Te", "2e", 0.6335, 0.25, 0.0516], ["Te", "2e", 0.8449, 0.25, 0.897], ["Te", "2e", 0.8662, 0.25, 0.4078]], "relaxed_in": "r²SCAN+rVV10", "starting_structure": "a calculated one from the Alexandria database"}, "ground_state": {"method": "r²SCAN+rVV10", "program": "dft", "energy_above_hull_meV_per_atom": 62, "magnetic_order": "none"}, "notes_on_the_results": {"notes": ["Every transition is moved up by 0.19 eV, which makes the least direct gap 0.58 eV, as in HSE06. The band gap in HSE06 is 0.37 eV, and without phonons nothing is absorbed between the two.", "The transition across r²SCAN+rVV10's least direct gap, at a point near k = (0.19, 0, −0.17), is weak: its Kane energy 2|p|²/m is 0.50 eV, as a mean over polarisations. The first transition at that point whose mean Kane energy is 1 eV or more lies 0.56 eV higher.", "Some polarisation reaches 1 per μm at 0.61 eV, and at 0.84 eV all of them do, a spread of 0.23 eV. The first polarisation lies at 54° from a and the last at 5° from c, 68° apart.", "Up to 8 eV, the mean ε₂, smoothed, has a peak of 20 at 2.7 eV.", "Light of 589 nm lies above the direct gap, so the index there is the real part of a complex one, which we haven't tested and which can change fast with the wavelength. The mean index doesn't rise from 656 nm to 486, where it is 4.55 and 3.96, so it has no Abbe number.", "Sunlight (AM1.5G) offers 67.3 mA/cm² above the band gap of 0.37 eV, of which a film 500 nm thick on a mirror, with no reflection at its front, absorbs 59.7 by direct transitions. With only the radiative loss of a perfect absorber with that gap, a film's efficiency would be 7.2%.", "Spin–orbit coupling, which is left out, narrows the least direct gap by 0.11 eV, and may move the onsets by as much.", "The onsets share the error of HSE06's gap. In our tests on 27 semiconductors to which it gave under 1 eV, HSE06 missed the measured gap by 0.2 eV on average.", "The remaining notes are on the crystal's structure and ground state.", "The ground state's band edges weren't searched for again with spin–orbit coupling, so its gap with that may be too wide."]}, "run_times": {"this_property": ["HSE06 single point with band energies, 3 runs (20 atoms, 18 k-points): from 57 s (bands at 9 k-points) to 64 s (bands at 10 k-points) on 32 vCPUs (AMD EPYC), summing to 3.1 min.", "r²SCAN+rVV10 single point with independent-particle optics, 2 runs (20 atoms, 60 k-points): 50 s (1 k-point for the optics, 27 empty bands) and 22 min (113 empty bands) on 16 vCPUs (AMD EPYC).", "Together these used 7.6 vCPU-hours."]}}